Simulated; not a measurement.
{"material": "BePd on GaN(000-1)", "family": "contacts to nitride semiconductors", "design": {"semiconductor": "GaN", "face": "(000-1)", "contact": "BePd"}, "name": "BePd on GaN(000-1)", "semiconductor": "GaN", "semiconductor_face": "(000-1)", "contact": "BePd", "contact_structure": "relaxed from COD 9008808", "contact_space_group": "Pm-3m", "spin": "none, so any magnetic order is left out", "terminating_element": null, "segregated_element": null, "method": "Periodic cells of alternating semiconductor and contact, each with two interfaces and its own orientation of the contact, which takes the strain. The learned potential PET-MAD chose each cell's endings and arrangement. Our DFT code then relaxed all but the semiconductor's middle in r²SCAN (PAW, 480 eV). A barrier joins r²SCAN's Fermi level to the bulk's HSE06 band edges through the electrostatic potential in that middle, with spin–orbit coupling in the valence edge. It is the named face's, and the interface energy is the mean of that face's and the opposite one's. The interface energy is against the bulk semiconductor and the strained contact, whose strain energy is the learned potential's, at the chemical potentials given, which are in the middle of any range that is left free, and against the pure element for any added atoms. That with no reservoir has each cell at the potentials that favour it least, of those that the two crystals allow. A relaxation has settled once its forces are under 0.12 eV/Å and the next step promises under 0.03 eV, or once they are under 0.35 eV/Å and two steps have gained under 0.03 eV.", "check_against_measurements": {"summary": "This method failed its comparison with measurements on such contacts. Against published electron barriers of 13 contacts on GaN and AlN, it was 1.16 eV off (root mean square), though studies of n-type and p-type layers differ by more than that among themselves. Within one study, the difference between two contacts was 1.00 eV off, which is worse than the 0.42 eV of predicting none. AlGaN₂, BN, most compounds and interface energies are unchecked. That comparison came before the search was made to favour stoichiometric faces, and a rerun of most of its cases was still worse than predicting none. The calculated gaps of GaN and AlN are 3.15 and 5.61 eV, against a measured 3.43 (Liu et al., MRS Proceedings) and 6.02 (Physical Review B 82, 075208, 2010). So these values are this method's, and aren't known to be a real contact's.", "properties": {}}, "notes": ["on this polar face the barrier is rough, as the potential's slope in the semiconductor's middle is followed in a straight line to the face", "every interface is clean and at 0 K; the search lets the outer 3 to 4 Å of each crystal mix, which for a reactive metal can take up most or all of the contact, as that may be only 11 Å thick", "the search is short and can miss the lowest arrangement, and the barriers have no image lowering or band bending", "the k-mesh is shifted to leave out the zone's centre, so states at a band's very edge aren't sampled; a negative barrier means that the Fermi level lies in the band, and its size is rough", "VASP supplied the band edges' small steps from the k-mesh to the true extrema, and the spin–orbit shift", "in choosing the cells, any more or less N than a stoichiometric face has was priced at whichever end of the semiconductor's range of chemical potentials favours it least", "the search could add or remove outer atoms, so the element that meets the contact needn't be the one that usually ends this face"], "caution": "Some of these results are doubtful; see the notes after them.", "electron_barrier_eV": 2.16, "hole_barrier_eV": 0.99, "hse06_band_gap_eV": 3.15, "interface_energy_J_per_m2": 0.93, "interface_energy_with_no_reservoir_J_per_m2": 1.29, "values_are": "means over the cells", "cells_without_a_result": 0, "barrier_standard_error_eV": 0.32, "barrier_standard_error_is": "from these cells' scatter", "chemical_potentials_against_the_elements_eV": {"Ga": -0.65, "N": -0.65, "Be": -0.58, "Pd": -0.58}, "cells": [{"contact_face": "(100)", "contact_strains_percent": [1.8, -6.3], "area_angstrom2": 52.8, "formula": "Be35Ga53N54Pd35", "electron_barrier_eV": 2.51, "hole_barrier_eV": 0.64, "interface_energy_J_per_m2": 0.7, "rough_electron_barrier_at_the_opposite_face_eV": 1.33, "k_mesh": [4, 4, 1], "largest_force_eV_per_angstrom": 0.043, "relaxation_settled": true, "thickest_mixed_layer_angstrom": 0.8, "contact_atoms": 70, "contact_atoms_over_3.6_angstrom_from_the_semiconductors": 48, "structure_from_the_learned_potential": {"lattice_angstrom": [[-3.188, 5.523, 0.0], [-6.377, -5.523, 0.0], [-0.912, -3.183, 38.439]], "species": ["Pd", "Pd", "Pd", "Pd", "Pd", "Pd", "Pd", "Be", "Be", "Be", "Be", "Be", "Be", "Be", "Pd", "Pd", "Pd", "Pd", "Pd", "Pd", "Pd", "Ga", "Ga", "Ga", "Ga", "Ga", "Ga", "N", "N", "N", "N", "N", "N", "Ga", "Ga", "Ga", "Ga", "Ga", "Ga", "N", "N", "N", "N", "N", "N", "Ga", "Ga", "Ga", "Ga", "Ga", "Ga", "N", "N", "N", "N", "N", "N", "Ga", "Ga", "Ga", "Ga", "Ga", "Ga", "N", "N", "N", "N", "N", "N", "Ga", "Ga", "Ga", "Ga", "Ga", "Ga", "N", "N", "N", "N", "N", "N", "Ga", "Ga", "Ga", "Ga", "Ga", "Ga", "N", "N", "N", "N", "N", "N", "Ga", "Ga", "Ga", "Ga", "Ga", "Ga", "N", "N", "N", "N", "N", "N", "Ga", "Ga", "Ga", "Ga", "Ga", "Ga", "N", "N", "N", "N", "N", "N", "Be", "Ga", "Ga", "Ga", "Ga", "Ga", "N", "N", "N", "N", "N", "N", "Be", "Be", "Be", "Be", "Be", "Be", "Pd", "Pd", "Pd", "Pd", "Pd", "Pd", "Pd", "Be", "Be", "Be", "Be", "Be", "Be", "Be", "Pd", "Pd", "Pd", "Pd", "Pd", "Pd", "Pd", "Be", "Be", "Be", "Be", "Be", "Be", "Be", "Pd", "Pd", "Pd", "Pd", "Pd", "Pd", "Pd", "Be", "Be", "Be", "Be", "Be", "Be", "Be"], "cartesian_positions_angstrom": [[-3.28, 2.364, -15.885], [-4.644, -0.0, -15.886], [-6.01, -2.367, -15.888], [-8.291, -0.793, -15.881], [-0.999, 0.787, -15.884], [-6.923, 1.574, -15.878], [-2.365, -1.582, -15.876], [-7.835, -2.767, -14.369], [-6.472, -0.402, -14.362], [-2.816, 0.388, -14.358], [-5.098, 1.958, -14.338], [-4.17, -1.975, -14.336], [-5.532, -4.354, -14.316], [-3.717, 4.318, -14.311], [-5.978, -2.394, -12.994], [-4.623, -0.037, -12.975], [-0.962, 0.775, -12.985], [-3.256, 2.322, -12.957], [-8.256, -0.836, -12.936], [-2.332, -1.589, -12.953], [-6.887, 1.548, -12.942], [-1.594, 2.764, -10.778], [-6.377, -0.003, -10.761], [-3.178, -0.008, -10.747], [-4.776, 2.747, -10.723], [-4.772, -2.77, -10.721], [-3.182, 5.511, -10.71], [-6.38, -1.84, -10.068], [-1.597, 0.923, -10.064], [-4.779, 0.913, -10.056], [-3.188, -1.848, -10.05], [-3.184, 3.674, -10.047], [-7.969, 0.913, -10.046], [-6.38, -1.843, -8.095], [-1.596, 0.921, -8.092], [-4.784, 0.915, -8.088], [-3.187, 3.676, -8.084], [-7.97, 0.916, -8.083], [-3.188, -1.844, -8.083], [-4.786, -2.763, -7.467], [-6.38, -5.526, -7.466], [-3.188, -0.002, -7.465], [-4.783, 2.756, -7.464], [-7.97, -2.764, -7.464], [-6.377, -0.005, -7.464], [-6.376, -0.002, -5.504], [-4.782, 2.76, -5.504], [-4.783, -2.762, -5.505], [-3.188, -0.0, -5.504], [-7.97, -2.762, -5.504], [-0.0, -0.0, -5.505], [-7.971, 0.919, -4.876], [-3.189, -1.842, -4.875], [-6.377, -1.842, -4.874], [-4.783, 0.919, -4.874], [-3.188, 3.68, -4.875], [-1.595, 0.919, -4.874], [-7.971, 0.92, -2.917], [-3.188, -1.841, -2.917], [-6.377, -1.841, -2.917], [-4.783, 0.92, -2.917], [-3.188, 3.682, -2.917], [-1.594, 0.92, -2.917], [-6.377, 0.0, -2.277], [-4.783, 2.761, -2.277], [-4.783, -2.761, -2.277], [-3.188, 0.0, -2.277], [-7.971, -2.761, -2.277], [0.0, 0.0, -2.277], [-6.377, 0.0, -0.32], [-4.783, 2.761, -0.32], [-4.783, -2.761, -0.32], [-3.188, 0.0, -0.32], [-7.971, -2.761, -0.32], [0.0, 0.0, -0.32], [-7.971, 0.92, 0.32], [-3.188, -1.841, 0.32], [-6.377, -1.841, 0.32], [-4.783, 0.92, 0.32], [-3.188, 3.682, 0.32], [-1.594, 0.92, 0.32], [-7.971, 0.92, 2.277], [-3.188, -1.841, 2.277], [-6.377, -1.841, 2.277], [-4.783, 0.92, 2.277], [-3.188, 3.682, 2.277], [-1.594, 0.92, 2.277], [-6.377, 0.0, 2.917], [-4.783, 2.761, 2.917], [-4.783, -2.761, 2.917], [-3.188, 0.0, 2.917], [-7.971, -2.761, 2.917], [0.0, 0.0, 2.917], [-6.373, 0.004, 4.87], [-4.788, 2.762, 4.877], [-4.777, -2.755, 4.873], [-3.187, 0.001, 4.874], [-7.968, -2.764, 4.87], [-0.004, 0.005, 4.873], [-7.971, 0.922, 5.496], [-3.19, -1.836, 5.514], [-6.376, -1.838, 5.502], [-4.782, 0.92, 5.504], [-3.186, 3.682, 5.492], [-1.597, 0.924, 5.515], [-3.182, 3.68, 7.442], [-7.97, 0.924, 7.447], [-6.376, -1.838, 7.456], [-4.756, 0.91, 7.47], [-1.627, 0.912, 7.489], [-3.188, -1.808, 7.489], [-4.775, 2.763, 8.058], [-9.564, -0.003, 8.061], [-6.378, 0.007, 8.085], [-4.79, -2.767, 8.089], [-7.964, -2.748, 8.097], [-3.198, 0.005, 8.151], [-3.193, 0.009, 9.898], [-0.047, -0.012, 9.994], [-4.78, 2.747, 9.998], [-6.33, 0.033, 10.028], [-4.764, -2.75, 10.038], [-7.967, -2.77, 10.052], [-3.173, -1.747, 10.507], [-1.694, 0.866, 10.511], [-4.68, 0.89, 10.592], [-3.191, 3.678, 10.669], [-7.994, 0.899, 10.667], [-6.355, -1.816, 10.695], [-3.168, -1.72, 12.047], [-1.73, 0.824, 12.051], [-4.557, 0.937, 12.172], [-8.177, 0.638, 12.23], [-3.288, 3.617, 12.26], [-6.114, -1.518, 12.246], [-6.432, 0.73, 13.764], [-0.535, -0.03, 13.775], [-5.095, 3.105, 13.799], [-7.85, -1.589, 13.792], [-4.194, -0.812, 13.796], [-2.847, 1.577, 13.819], [-5.54, -3.188, 13.814], [-7.36, -3.565, 15.195], [-8.265, 0.346, 15.197], [-3.737, -2.821, 15.204], [-2.355, -0.432, 15.204], [-6.021, -1.194, 15.212], [-3.289, 3.539, 15.243], [-4.652, 1.159, 15.255], [-7.826, -1.61, 16.736], [-5.554, -3.186, 16.742], [-6.473, 0.759, 16.735], [-2.813, 1.55, 16.73], [-0.538, -0.031, 16.721], [-4.19, -0.817, 16.723], [-5.105, 3.123, 16.732], [-8.29, 0.365, 18.184], [-6.006, -1.217, 18.181], [-3.736, -2.791, 18.184], [-3.278, 3.523, 18.173], [-7.372, -3.581, 18.184], [-4.64, 1.149, 18.171], [-2.363, -0.422, 18.172], [-7.833, -1.608, 19.645], [-5.553, -3.187, 19.651], [-6.463, 0.757, 19.645], [-2.822, 1.547, 19.638], [-0.545, -0.031, 19.642], [-4.185, -0.82, 19.639], [-5.097, 3.125, 19.64], [-8.282, 0.362, 21.116], [-6.012, -1.212, 21.112], [-3.726, -2.793, 21.117], [-3.276, 3.518, 21.114], [-7.381, -3.582, 21.116], [-4.644, 1.153, 21.112], [-2.365, -0.426, 21.116]]}, "structure_relaxed_in_r2scan": {"lattice_angstrom": [[-3.188, 5.523, 0.0], [-6.377, -5.523, 0.0], [-0.915, -3.18, 38.43]], "species": ["Pd", "Pd", "Pd", "Pd", "Pd", "Pd", "Pd", "Be", "Be", "Be", "Be", "Be", "Be", "Be", "Pd", "Pd", "Pd", "Pd", "Pd", "Pd", "Pd", "Ga", "Ga", "Ga", "Ga", "Ga", "Ga", "N", "N", "N", "N", "N", "N", "Ga", "Ga", "Ga", "Ga", "Ga", "Ga", "N", "N", "N", "N", "N", "N", "Ga", "Ga", "Ga", "Ga", "Ga", "Ga", "N", "N", "N", "N", "N", "N", "Ga", "Ga", "Ga", "Ga", "Ga", "Ga", "N", "N", "N", "N", "N", "N", "Ga", "Ga", "Ga", "Ga", "Ga", "Ga", "N", "N", "N", "N", "N", "N", "Ga", "Ga", "Ga", "Ga", "Ga", "Ga", "N", "N", "N", "N", "N", "N", "Ga", "Ga", "Ga", "Ga", "Ga", "Ga", "N", "N", "N", "N", "N", "N", "Ga", "Ga", "Ga", "Ga", "Ga", "Ga", "N", "N", "N", "N", "N", "N", "Be", "Ga", "Ga", "Ga", "Ga", "Ga", "N", "N", "N", "N", "N", "N", "Be", "Be", "Be", "Be", "Be", "Be", "Pd", "Pd", "Pd", "Pd", "Pd", "Pd", "Pd", "Be", "Be", "Be", "Be", "Be", "Be", "Be", "Pd", "Pd", "Pd", "Pd", "Pd", "Pd", "Pd", "Be", "Be", "Be", "Be", "Be", "Be", "Be", "Pd", "Pd", "Pd", "Pd", "Pd", "Pd", "Pd", "Be", "Be", "Be", "Be", "Be", "Be", "Be"], "cartesian_positions_angstrom": [[-3.275, 2.362, -15.893], [-4.639, -0.003, -15.891], [-6.005, -2.37, -15.898], [-8.287, -0.796, -15.894], [-0.994, 0.784, -15.899], [-6.92, 1.573, -15.892], [-2.359, -1.586, -15.893], [-7.831, -2.767, -14.36], [-6.475, -0.394, -14.352], [-2.803, 0.38, -14.349], [-5.098, 1.978, -14.32], [-4.165, -1.997, -14.32], [-5.529, -4.374, -14.294], [-3.714, 4.335, -14.291], [-5.973, -2.384, -13.006], [-4.619, -0.03, -13.0], [-0.964, 0.787, -12.988], [-3.254, 2.323, -12.971], [-8.25, -0.839, -12.945], [-2.334, -1.585, -12.971], [-6.883, 1.545, -12.956], [-1.605, 2.766, -10.789], [-6.386, 0.002, -10.774], [-3.187, -0.006, -10.754], [-4.78, 2.753, -10.736], [-4.776, -2.771, -10.721], [-3.181, 5.512, -10.711], [-6.389, -1.838, -10.074], [-1.605, 0.924, -10.068], [-4.789, 0.916, -10.063], [-3.194, -1.845, -10.051], [-3.192, 3.678, -10.044], [-7.974, 0.916, -10.04], [-6.382, -1.842, -8.106], [-1.596, 0.922, -8.1], [-4.784, 0.914, -8.1], [-3.187, 3.676, -8.09], [-7.968, 0.918, -8.086], [-3.186, -1.841, -8.091], [-4.785, -2.76, -7.468], [-6.38, -5.524, -7.467], [-3.188, 0.0, -7.467], [-4.783, 2.756, -7.465], [-7.969, -2.763, -7.464], [-6.376, -0.005, -7.464], [-6.378, -0.003, -5.504], [-4.784, 2.758, -5.505], [-4.785, -2.761, -5.506], [-3.189, -0.001, -5.506], [-7.971, -2.763, -5.505], [-0.003, -0.001, -5.506], [-7.973, 0.919, -4.879], [-3.19, -1.842, -4.878], [-6.378, -1.843, -4.876], [-4.784, 0.918, -4.876], [-3.19, 3.68, -4.878], [-1.596, 0.919, -4.876], [-7.971, 0.92, -2.917], [-3.188, -1.841, -2.917], [-6.377, -1.841, -2.917], [-4.783, 0.92, -2.917], [-3.188, 3.682, -2.917], [-1.594, 0.92, -2.917], [-6.377, 0.0, -2.277], [-4.783, 2.761, -2.277], [-4.783, -2.761, -2.277], [-3.188, 0.0, -2.277], [-7.971, -2.761, -2.277], [0.0, 0.0, -2.277], [-6.377, 0.0, -0.32], [-4.783, 2.761, -0.32], [-4.783, -2.761, -0.32], [-3.188, 0.0, -0.32], [-7.971, -2.761, -0.32], [0.0, 0.0, -0.32], [-7.971, 0.92, 0.32], [-3.188, -1.841, 0.32], [-6.377, -1.841, 0.32], [-4.783, 0.92, 0.32], [-3.188, 3.682, 0.32], [-1.594, 0.92, 0.32], [-7.971, 0.92, 2.277], [-3.188, -1.841, 2.277], [-6.377, -1.841, 2.277], [-4.783, 0.92, 2.277], [-3.188, 3.682, 2.277], [-1.594, 0.92, 2.277], [-6.377, 0.0, 2.917], [-4.783, 2.761, 2.917], [-4.783, -2.761, 2.917], [-3.188, 0.0, 2.917], [-7.971, -2.761, 2.917], [0.0, 0.0, 2.917], [-6.374, 0.001, 4.873], [-4.789, 2.76, 4.879], [-4.778, -2.757, 4.876], [-3.189, -0.0, 4.876], [-7.971, -2.766, 4.873], [-0.005, 0.003, 4.875], [-7.971, 0.921, 5.494], [-3.19, -1.837, 5.514], [-6.378, -1.84, 5.499], [-4.782, 0.918, 5.505], [-3.187, 3.681, 5.491], [-1.598, 0.921, 5.513], [-3.183, 3.678, 7.437], [-7.969, 0.922, 7.443], [-6.377, -1.838, 7.451], [-4.754, 0.908, 7.47], [-1.627, 0.91, 7.484], [-3.187, -1.807, 7.486], [-4.775, 2.762, 8.061], [-9.563, -0.005, 8.061], [-6.377, 0.007, 8.082], [-4.788, -2.767, 8.079], [-7.966, -2.75, 8.091], [-3.195, 0.005, 8.158], [-3.189, 0.003, 9.908], [-0.048, -0.017, 9.988], [-4.78, 2.747, 9.996], [-6.33, 0.029, 10.02], [-4.766, -2.749, 10.017], [-7.974, -2.777, 10.036], [-3.178, -1.751, 10.527], [-1.691, 0.864, 10.528], [-4.685, 0.888, 10.611], [-3.19, 3.675, 10.687], [-7.993, 0.902, 10.668], [-6.362, -1.823, 10.687], [-3.203, -1.778, 12.057], [-1.704, 0.852, 12.059], [-4.577, 0.94, 12.174], [-8.169, 0.697, 12.221], [-3.267, 3.611, 12.263], [-6.147, -1.586, 12.23], [-6.44, 0.736, 13.793], [-0.531, -0.023, 13.813], [-5.098, 3.111, 13.83], [-7.844, -1.587, 13.826], [-4.195, -0.814, 13.826], [-2.837, 1.572, 13.849], [-5.541, -3.185, 13.844], [-7.362, -3.558, 15.199], [-8.264, 0.353, 15.198], [-3.736, -2.819, 15.204], [-2.357, -0.432, 15.203], [-6.016, -1.193, 15.208], [-3.286, 3.543, 15.228], [-4.653, 1.154, 15.234], [-7.823, -1.604, 16.752], [-5.553, -3.184, 16.758], [-6.47, 0.762, 16.748], [-2.814, 1.554, 16.739], [-0.538, -0.029, 16.732], [-4.19, -0.814, 16.732], [-5.102, 3.126, 16.742], [-8.292, 0.371, 18.174], [-6.002, -1.219, 18.174], [-3.734, -2.785, 18.178], [-3.275, 3.526, 18.163], [-7.372, -3.582, 18.178], [-4.641, 1.152, 18.164], [-2.363, -0.422, 18.164], [-7.829, -1.607, 19.64], [-5.553, -3.185, 19.653], [-6.464, 0.76, 19.638], [-2.82, 1.548, 19.627], [-0.539, -0.031, 19.634], [-4.188, -0.816, 19.633], [-5.095, 3.126, 19.628], [-8.281, 0.372, 21.125], [-6.011, -1.219, 21.121], [-3.722, -2.783, 21.122], [-3.274, 3.518, 21.12], [-7.383, -3.587, 21.122], [-4.644, 1.155, 21.117], [-2.364, -0.424, 21.12]]}}, {"contact_face": "(100)", "contact_strains_percent": [-0.8, -1.8], "area_angstrom2": 61.6, "formula": "Be40Ga60N63Pd32", "electron_barrier_eV": 2.46, "hole_barrier_eV": 0.69, "interface_energy_J_per_m2": 0.86, "rough_electron_barrier_at_the_opposite_face_eV": -0.61, "k_mesh": [6, 2, 1], "largest_force_eV_per_angstrom": 0.03, "relaxation_settled": true, "thickest_mixed_layer_angstrom": 1.9, "contact_atoms": 72, "contact_atoms_over_3.6_angstrom_from_the_semiconductors": 40, "structure_from_the_learned_potential": {"lattice_angstrom": [[4.783, 2.761, 0.0], [-7.971, 8.284, 0.0], [-1.808, 3.378, 35.672]], "species": ["Be", "Be", "Be", "Be", "Be", "Be", "Be", "Be", "Pd", "Pd", "Pd", "Pd", "Pd", "Pd", "Pd", "Pd", "Be", "Be", "Be", "Be", "Be", "Ga", "Ga", "N", "N", "N", "N", "N", "Be", "Ga", "N", "Ga", "N", "Ga", "Be", "Be", "Ga", "N", "Ga", "Ga", "N", "N", "N", "N", "Ga", "Ga", "N", "Ga", "N", "Ga", "Ga", "Ga", "Ga", "Ga", "Ga", "Ga", "Ga", "N", "N", "N", "N", "N", "N", "N", "Ga", "Ga", "Ga", "Ga", "Ga", "Ga", "Ga", "N", "N", "N", "N", "N", "N", "N", "Ga", "Ga", "Ga", "Ga", "Ga", "Ga", "Ga", "N", "N", "N", "N", "N", "N", "N", "Ga", "Ga", "Ga", "Ga", "Ga", "Ga", "Ga", "N", "N", "N", "N", "N", "N", "N", "Ga", "Ga", "Ga", "Ga", "Ga", "Ga", "Ga", "N", "N", "N", "N", "N", "N", "N", "Ga", "Ga", "Ga", "Ga", "Ga", "Ga", "Ga", "N", "N", "N", "N", "N", "N", "N", "Be", "Ga", "Ga", "Ga", "Ga", "Ga", "Ga", "N", "N", "N", "N", "N", "N", "N", "Be", "Be", "Be", "Be", "Be", "Be", "Be", "Pd", "Pd", "Pd", "Pd", "Pd", "Pd", "Pd", "Pd", "Be", "Be", "Be", "Be", "Be", "Be", "Be", "Be", "Pd", "Pd", "Pd", "Pd", "Pd", "Pd", "Pd", "Pd", "Be", "Be", "Be", "Be", "Be", "Be", "Be", "Be", "Pd", "Pd", "Pd", "Pd", "Pd", "Pd", "Pd", "Pd"], "cartesian_positions_angstrom": [[-4.024, 4.934, -14.678], [-0.201, 3.82, -14.796], [1.167, 1.487, -14.69], [3.508, 2.824, -14.692], [-5.416, 7.272, -14.678], [-3.022, 8.622, -14.697], [2.159, 5.17, -14.713], [-1.696, 6.292, -14.628], [-7.378, 7.866, -13.409], [-0.747, 2.013, -13.247], [1.66, 3.264, -13.16], [0.235, 5.673, -13.395], [-2.08, 4.331, -13.302], [-1.25, 8.198, -13.079], [-4.908, 9.141, -13.202], [-3.554, 6.772, -13.17], [-0.111, 4.01, -11.862], [3.562, 3.081, -11.921], [-3.07, 9.235, -11.786], [-1.63, 6.158, -11.809], [1.218, 1.006, -11.867], [-3.975, 4.66, -11.882], [-4.801, 8.094, -10.832], [3.316, 3.586, -10.15], [-0.021, 3.87, -10.127], [-3.119, 9.257, -10.084], [-1.589, 6.308, -10.033], [1.486, 0.865, -10.136], [-0.01, 5.589, -10.15], [-1.796, 2.773, -10.926], [-4.635, 6.394, -9.892], [1.572, 2.839, -10.611], [-3.334, 3.775, -10.034], [-1.43, 8.236, -10.536], [-3.134, 10.99, -10.154], [-3.141, 5.566, -9.887], [-6.371, 9.206, -8.111], [-3.18, 11.034, -7.514], [-3.189, 3.663, -8.036], [-4.796, 6.473, -7.974], [1.585, 2.77, -7.543], [-1.591, 2.741, -7.512], [-1.606, 8.278, -7.448], [-3.177, 5.515, -7.46], [3.202, 3.672, -8.125], [-3.193, 9.178, -8.089], [-4.792, 8.318, -7.458], [-0.028, 3.681, -8.125], [0.006, 5.5, -7.456], [-1.568, 6.444, -7.988], [-4.786, 8.304, -5.477], [-3.183, 5.517, -5.467], [-1.602, 8.287, -5.465], [-1.587, 2.75, -5.504], [0.006, 5.509, -5.473], [0.001, 0.002, -5.512], [1.594, 2.763, -5.526], [-6.386, 9.213, -4.899], [-4.781, 6.449, -4.895], [-3.19, 9.214, -4.886], [-3.18, 3.672, -4.894], [-1.587, 6.44, -4.886], [3.185, 3.674, -4.908], [0.001, 3.669, -4.898], [-6.377, 9.204, -2.917], [-4.783, 6.443, -2.917], [-3.188, 9.204, -2.917], [-3.188, 3.682, -2.917], [-1.594, 6.443, -2.917], [3.188, 3.682, -2.917], [0.0, 3.682, -2.917], [-4.783, 8.284, -2.277], [-3.188, 5.522, -2.277], [-1.594, 8.284, -2.277], [-1.594, 2.761, -2.277], [0.0, 5.522, -2.277], [0.0, 0.0, -2.277], [1.594, 2.761, -2.277], [-4.783, 8.284, -0.32], [-3.188, 5.522, -0.32], [-1.594, 8.284, -0.32], [-1.594, 2.761, -0.32], [0.0, 5.522, -0.32], [0.0, 0.0, -0.32], [1.594, 2.761, -0.32], [-6.377, 9.204, 0.32], [-4.783, 6.443, 0.32], [-3.188, 9.204, 0.32], [-3.188, 3.682, 0.32], [-1.594, 6.443, 0.32], [3.188, 3.682, 0.32], [0.0, 3.682, 0.32], [-6.377, 9.204, 2.277], [-4.783, 6.443, 2.277], [-3.188, 9.204, 2.277], [-3.188, 3.682, 2.277], [-1.594, 6.443, 2.277], [3.188, 3.682, 2.277], [0.0, 3.682, 2.277], [-4.783, 8.284, 2.917], [-3.188, 5.522, 2.917], [-1.594, 8.284, 2.917], [-1.594, 2.761, 2.917], [0.0, 5.522, 2.917], [0.0, 0.0, 2.917], [1.594, 2.761, 2.917], [-4.788, 8.29, 4.873], [-3.187, 5.525, 4.869], [-1.594, 8.286, 4.869], [-1.588, 2.763, 4.877], [0.001, 5.518, 4.874], [0.003, 0.008, 4.877], [1.594, 2.763, 4.875], [-6.374, 9.207, 5.516], [-4.783, 6.444, 5.503], [-3.188, 9.204, 5.498], [-3.19, 3.685, 5.497], [-1.595, 6.446, 5.507], [3.186, 3.683, 5.499], [0.002, 3.684, 5.516], [-3.193, 9.215, 7.448], [-3.186, 3.676, 7.447], [-4.779, 6.45, 7.453], [-1.587, 6.448, 7.46], [3.156, 3.668, 7.462], [1.594, 0.955, 7.491], [0.027, 3.666, 7.492], [4.774, 2.764, 8.062], [-1.601, 2.76, 8.064], [-3.185, 5.52, 8.086], [-1.597, 8.298, 8.094], [-4.773, 8.277, 8.094], [-0.002, 5.534, 8.096], [1.601, 2.766, 8.149], [1.602, 2.764, 9.903], [-0.048, 0.065, 10.002], [-1.573, 2.706, 10.007], [-3.166, 5.498, 10.024], [-1.607, 8.334, 10.036], [-4.797, 8.312, 10.043], [0.019, 5.487, 10.049], [1.574, 1.024, 10.507], [0.085, 3.602, 10.505], [3.07, 3.626, 10.602], [-1.598, 6.474, 10.654], [-3.205, 9.259, 10.685], [-3.162, 3.66, 10.681], [-4.759, 6.429, 10.689], [0.181, 3.508, 12.038], [1.606, 1.021, 12.046], [3.049, 3.658, 12.195], [-1.766, 6.723, 12.21], [-4.594, 6.113, 12.252], [-3.364, 9.492, 12.262], [-3.093, 3.52, 12.273], [0.235, 0.474, 13.765], [-1.164, 2.902, 13.781], [-1.557, 9.092, 13.782], [-3.938, 7.741, 13.785], [-0.143, 6.714, 13.805], [-2.584, 5.328, 13.801], [2.66, 1.876, 13.802], [1.266, 4.302, 13.81], [-5.842, 8.236, 15.158], [-0.664, 4.801, 15.167], [0.736, 2.382, 15.165], [-2.063, 7.239, 15.175], [-4.44, 5.83, 15.191], [-3.438, 9.654, 15.199], [3.147, 3.787, 15.203], [-3.028, 3.42, 15.226], [-1.143, 2.903, 16.676], [-2.543, 5.324, 16.684], [-3.944, 7.74, 16.68], [2.634, 1.873, 16.678], [1.242, 4.283, 16.693], [-0.157, 6.701, 16.691], [-1.552, 9.122, 16.678], [0.245, 0.492, 16.691], [3.138, 3.767, 18.101], [-3.037, 3.412, 18.081], [-4.44, 5.85, 18.091], [-5.836, 8.265, 18.091], [0.745, 2.382, 18.111], [-0.644, 4.795, 18.094], [-2.053, 7.229, 18.097], [-3.448, 9.64, 18.094], [-1.148, 2.903, 19.502], [-2.54, 5.319, 19.529], [-3.944, 7.743, 19.535], [2.631, 1.87, 19.539], [1.246, 4.283, 19.572], [-0.141, 6.697, 19.541], [-1.55, 9.13, 19.507], [0.245, 0.48, 19.602]]}, "structure_relaxed_in_r2scan": {"lattice_angstrom": [[4.783, 2.761, 0.0], [-7.971, 8.284, 0.0], [-1.79, 3.386, 35.666]], "species": ["Be", "Be", "Be", "Be", "Be", "Be", "Be", "Be", "Pd", "Pd", "Pd", "Pd", "Pd", "Pd", "Pd", "Pd", "Be", "Be", "Be", "Be", "Be", "Ga", "Ga", "N", "N", "N", "N", "N", "Be", "Ga", "N", "Ga", "N", "Ga", "Be", "Be", "Ga", "N", "Ga", "Ga", "N", "N", "N", "N", "Ga", "Ga", "N", "Ga", "N", "Ga", "Ga", "Ga", "Ga", "Ga", "Ga", "Ga", "Ga", "N", "N", "N", "N", "N", "N", "N", "Ga", "Ga", "Ga", "Ga", "Ga", "Ga", "Ga", "N", "N", "N", "N", "N", "N", "N", "Ga", "Ga", "Ga", "Ga", "Ga", "Ga", "Ga", "N", "N", "N", "N", "N", "N", "N", "Ga", "Ga", "Ga", "Ga", "Ga", "Ga", "Ga", "N", "N", "N", "N", "N", "N", "N", "Ga", "Ga", "Ga", "Ga", "Ga", "Ga", "Ga", "N", "N", "N", "N", "N", "N", "N", "Ga", "Ga", "Ga", "Ga", "Ga", "Ga", "Ga", "N", "N", "N", "N", "N", "N", "N", "Be", "Ga", "Ga", "Ga", "Ga", "Ga", "Ga", "N", "N", "N", "N", "N", "N", "N", "Be", "Be", "Be", "Be", "Be", "Be", "Be", "Pd", "Pd", "Pd", "Pd", "Pd", "Pd", "Pd", "Pd", "Be", "Be", "Be", "Be", "Be", "Be", "Be", "Be", "Pd", "Pd", "Pd", "Pd", "Pd", "Pd", "Pd", "Pd", "Be", "Be", "Be", "Be", "Be", "Be", "Be", "Be", "Pd", "Pd", "Pd", "Pd", "Pd", "Pd", "Pd", "Pd"], "cartesian_positions_angstrom": [[-4.053, 4.89, -14.711], [-0.204, 3.793, -14.816], [1.159, 1.468, -14.704], [3.475, 2.808, -14.684], [-5.432, 7.242, -14.701], [-3.03, 8.613, -14.734], [2.139, 5.143, -14.724], [-1.685, 6.274, -14.684], [-7.387, 7.869, -13.461], [-0.78, 2.018, -13.256], [1.644, 3.233, -13.179], [0.228, 5.633, -13.438], [-2.095, 4.33, -13.354], [-1.282, 8.206, -13.128], [-4.897, 9.095, -13.22], [-3.544, 6.73, -13.256], [-0.128, 4.0, -11.869], [3.579, 3.001, -12.007], [-3.064, 9.258, -11.794], [-1.591, 6.166, -11.834], [1.212, 1.002, -11.894], [-4.009, 4.637, -11.953], [-4.803, 8.126, -10.837], [3.311, 3.584, -10.129], [-0.008, 3.878, -10.118], [-3.106, 9.276, -10.075], [-1.58, 6.308, -10.028], [1.475, 0.872, -10.127], [-0.006, 5.591, -10.241], [-1.787, 2.738, -10.925], [-4.62, 6.411, -9.916], [1.579, 2.845, -10.64], [-3.322, 3.764, -10.05], [-1.422, 8.238, -10.579], [-3.138, 11.0, -10.244], [-3.118, 5.581, -10.06], [-6.38, 9.209, -8.137], [-3.179, 11.039, -7.487], [-3.195, 3.68, -8.08], [-4.778, 6.468, -8.008], [1.583, 2.772, -7.531], [-1.593, 2.749, -7.514], [-1.598, 8.28, -7.454], [-3.174, 5.518, -7.432], [3.205, 3.669, -8.138], [-3.184, 9.192, -8.114], [-4.79, 8.321, -7.465], [-0.025, 3.697, -8.149], [0.006, 5.512, -7.448], [-1.577, 6.438, -8.039], [-4.787, 8.304, -5.497], [-3.182, 5.518, -5.475], [-1.599, 8.285, -5.486], [-1.59, 2.754, -5.524], [0.005, 5.514, -5.489], [0.002, 0.002, -5.515], [1.59, 2.764, -5.536], [-6.383, 9.215, -4.89], [-4.782, 6.452, -4.887], [-3.188, 9.211, -4.88], [-3.18, 3.673, -4.883], [-1.587, 6.444, -4.875], [3.184, 3.678, -4.901], [-0.001, 3.672, -4.892], [-6.377, 9.204, -2.917], [-4.783, 6.443, -2.917], [-3.188, 9.204, -2.917], [-3.188, 3.682, -2.917], [-1.594, 6.443, -2.917], [3.188, 3.682, -2.917], [0.0, 3.682, -2.917], [-4.783, 8.284, -2.277], [-3.188, 5.522, -2.277], [-1.594, 8.284, -2.277], [-1.594, 2.761, -2.277], [0.0, 5.522, -2.277], [0.0, 0.0, -2.277], [1.594, 2.761, -2.277], [-4.783, 8.284, -0.32], [-3.188, 5.522, -0.32], [-1.594, 8.284, -0.32], [-1.594, 2.761, -0.32], [0.0, 5.522, -0.32], [0.0, 0.0, -0.32], [1.594, 2.761, -0.32], [-6.377, 9.204, 0.32], [-4.783, 6.443, 0.32], [-3.188, 9.204, 0.32], [-3.188, 3.682, 0.32], [-1.594, 6.443, 0.32], [3.188, 3.682, 0.32], [0.0, 3.682, 0.32], [-6.377, 9.204, 2.277], [-4.783, 6.443, 2.277], [-3.188, 9.204, 2.277], [-3.188, 3.682, 2.277], [-1.594, 6.443, 2.277], [3.188, 3.682, 2.277], [0.0, 3.682, 2.277], [-4.783, 8.284, 2.917], [-3.188, 5.522, 2.917], [-1.594, 8.284, 2.917], [-1.594, 2.761, 2.917], [0.0, 5.522, 2.917], [0.0, 0.0, 2.917], [1.594, 2.761, 2.917], [-4.789, 8.29, 4.884], [-3.189, 5.525, 4.88], [-1.595, 8.286, 4.88], [-1.589, 2.762, 4.889], [-0.0, 5.517, 4.885], [0.001, 0.008, 4.889], [1.592, 2.762, 4.885], [-6.376, 9.208, 5.511], [-4.783, 6.445, 5.498], [-3.189, 9.205, 5.492], [-3.191, 3.685, 5.491], [-1.595, 6.446, 5.5], [3.184, 3.682, 5.495], [0.002, 3.684, 5.512], [-3.196, 9.217, 7.453], [-3.187, 3.677, 7.451], [-4.781, 6.451, 7.459], [-1.59, 6.448, 7.463], [3.155, 3.668, 7.47], [1.591, 0.956, 7.5], [0.026, 3.666, 7.501], [4.773, 2.766, 8.058], [-1.601, 2.76, 8.058], [-3.186, 5.52, 8.079], [-1.599, 8.298, 8.081], [-4.775, 8.28, 8.084], [-0.002, 5.536, 8.084], [1.599, 2.767, 8.151], [1.599, 2.766, 9.927], [-0.051, 0.064, 10.007], [-1.576, 2.702, 10.008], [-3.17, 5.497, 10.025], [-1.61, 8.329, 10.027], [-4.801, 8.319, 10.039], [0.02, 5.49, 10.041], [1.572, 1.024, 10.521], [0.08, 3.609, 10.513], [3.07, 3.626, 10.613], [-1.598, 6.472, 10.653], [-3.202, 9.254, 10.68], [-3.163, 3.661, 10.684], [-4.763, 6.433, 10.672], [0.107, 3.585, 12.048], [1.592, 0.993, 12.058], [3.064, 3.66, 12.197], [-1.751, 6.698, 12.209], [-4.644, 6.175, 12.238], [-3.315, 9.444, 12.26], [-3.078, 3.518, 12.272], [0.241, 0.449, 13.795], [-1.162, 2.884, 13.795], [-1.548, 9.076, 13.815], [-3.923, 7.718, 13.81], [-0.134, 6.706, 13.822], [-2.563, 5.312, 13.82], [2.664, 1.851, 13.819], [1.264, 4.282, 13.826], [-5.823, 8.216, 15.144], [-0.653, 4.786, 15.14], [0.746, 2.363, 15.142], [-2.051, 7.219, 15.162], [-4.43, 5.823, 15.173], [-3.432, 9.622, 15.185], [3.148, 3.761, 15.179], [-3.027, 3.4, 15.189], [-1.136, 2.888, 16.665], [-2.536, 5.302, 16.676], [-3.937, 7.723, 16.68], [2.637, 1.857, 16.669], [1.25, 4.267, 16.688], [-0.146, 6.682, 16.678], [-1.543, 9.104, 16.677], [0.251, 0.476, 16.675], [3.147, 3.751, 18.085], [-3.027, 3.396, 18.062], [-4.424, 5.823, 18.074], [-5.829, 8.247, 18.071], [0.747, 2.374, 18.093], [-0.645, 4.785, 18.076], [-2.048, 7.206, 18.078], [-3.445, 9.622, 18.076], [-1.149, 2.894, 19.477], [-2.536, 5.301, 19.525], [-3.935, 7.721, 19.519], [2.64, 1.85, 19.519], [1.252, 4.265, 19.559], [-0.136, 6.676, 19.517], [-1.54, 9.109, 19.48], [0.25, 0.471, 19.559]]}}, {"contact_face": "(110)", "contact_strains_percent": [0.2, -1.8], "area_angstrom2": 44.0, "formula": "Be27Ga46N46Pd26", "electron_barrier_eV": 1.52, "hole_barrier_eV": 1.64, "interface_energy_J_per_m2": 1.24, "rough_electron_barrier_at_the_opposite_face_eV": 0.99, "k_mesh": [6, 4, 1], "largest_force_eV_per_angstrom": 0.073, "relaxation_settled": true, "thickest_mixed_layer_angstrom": 2.7, "contact_atoms": 53, "contact_atoms_over_3.6_angstrom_from_the_semiconductors": 26, "structure_from_the_learned_potential": {"lattice_angstrom": [[4.783, 2.761, 0.0], [-6.377, 5.523, 0.0], [-2.095, 0.083, 37.77]], "species": ["Be", "Be", "Be", "Be", "Pd", "Pd", "Pd", "Pd", "Pd", "Be", "Be", "Pd", "Pd", "Pd", "Ga", "Be", "Ga", "Ga", "Ga", "Ga", "N", "Be", "N", "N", "N", "N", "Ga", "Ga", "Ga", "Ga", "Ga", "N", "N", "N", "N", "N", "Ga", "Ga", "Ga", "Ga", "Ga", "N", "N", "N", "N", "N", "Ga", "Ga", "Ga", "Ga", "Ga", "N", "N", "N", "N", "N", "Ga", "Ga", "Ga", "Ga", "Ga", "N", "N", "N", "N", "N", "Ga", "Ga", "Ga", "Ga", "Ga", "N", "N", "N", "N", "N", "Ga", "Ga", "Ga", "Ga", "Ga", "N", "N", "N", "N", "N", "Ga", "Ga", "Ga", "Ga", "Ga", "N", "N", "N", "N", "N", "Ga", "Ga", "Ga", "Ga", "Ga", "N", "N", "N", "N", "N", "Be", "Be", "Be", "Be", "Pd", "Pd", "N", "Pd", "Ga", "Be", "Pd", "Be", "Pd", "Pd", "Be", "Pd", "Be", "Pd", "Be", "Pd", "Be", "Pd", "Be", "Pd", "Be", "Pd", "Be", "Pd", "Be", "Pd", "Be", "Pd", "Be", "Pd", "Be", "Pd", "Be", "Pd", "Be"], "cartesian_positions_angstrom": [[1.173, 1.074, -15.116], [-3.215, 3.138, -15.122], [3.515, 2.432, -15.13], [-0.851, 4.499, -15.133], [-0.64, 6.926, -15.225], [-1.028, 2.07, -15.203], [1.333, 3.502, -15.195], [-3.003, 5.564, -15.131], [-0.083, 0.341, -13.168], [0.159, 2.721, -13.193], [2.524, 4.203, -13.192], [0.325, 5.168, -13.148], [-1.972, 3.765, -13.094], [2.324, 1.834, -13.083], [-4.214, 4.859, -12.929], [-1.776, 6.306, -12.064], [-1.607, 2.865, -10.712], [1.68, 2.692, -10.718], [0.02, 0.089, -10.674], [0.096, 5.488, -10.659], [-1.717, 6.362, -10.269], [-3.246, 5.487, -10.234], [3.194, 3.75, -10.044], [0.068, 3.645, -10.04], [-4.682, 6.368, -10.01], [-3.199, 3.804, -10.006], [3.179, 3.694, -8.09], [1.596, 0.921, -8.067], [0.012, 3.66, -8.086], [-3.183, 3.679, -8.063], [-1.603, 6.433, -8.12], [-0.015, 5.52, -7.495], [-0.006, -0.02, -7.497], [-1.59, 2.76, -7.449], [-3.177, 5.526, -7.456], [1.6, 2.758, -7.448], [-3.183, 5.524, -5.494], [-1.59, 2.76, -5.493], [-0.006, 5.522, -5.511], [-0.002, -0.007, -5.512], [1.597, 2.762, -5.493], [-4.786, 6.438, -4.882], [-3.193, 3.678, -4.883], [-1.592, 6.443, -4.878], [3.194, 3.678, -4.877], [0.002, 3.685, -4.877], [-4.783, 6.443, -2.917], [-3.188, 3.682, -2.917], [-1.594, 6.443, -2.917], [3.188, 3.682, -2.917], [0.0, 3.682, -2.917], [-3.188, 5.522, -2.277], [-1.594, 2.761, -2.277], [0.0, 5.522, -2.277], [0.0, 0.0, -2.277], [1.594, 2.761, -2.277], [-3.188, 5.522, -0.32], [-1.594, 2.761, -0.32], [0.0, 5.522, -0.32], [0.0, 0.0, -0.32], [1.594, 2.761, -0.32], [-4.783, 6.443, 0.32], [-3.188, 3.682, 0.32], [-1.594, 6.443, 0.32], [3.188, 3.682, 0.32], [0.0, 3.682, 0.32], [-4.783, 6.443, 2.277], [-3.188, 3.682, 2.277], [-1.594, 6.443, 2.277], [3.188, 3.682, 2.277], [0.0, 3.682, 2.277], [-3.188, 5.522, 2.917], [-1.594, 2.761, 2.917], [0.0, 5.522, 2.917], [0.0, 0.0, 2.917], [1.594, 2.761, 2.917], [-3.188, 5.527, 4.864], [-1.592, 2.761, 4.867], [-0.002, 5.526, 4.868], [-0.001, 0.005, 4.868], [1.598, 2.764, 4.871], [-4.782, 6.442, 5.51], [-3.188, 3.687, 5.499], [-1.598, 6.448, 5.51], [3.19, 3.684, 5.519], [-0.0, 3.684, 5.504], [-3.181, 3.688, 7.443], [-1.602, 6.461, 7.458], [-4.783, 6.44, 7.46], [-0.004, 3.679, 7.453], [3.192, 3.685, 7.479], [-0.001, 5.534, 8.065], [1.587, 2.754, 8.091], [-1.601, 2.772, 8.1], [-6.366, 5.53, 8.128], [-3.187, 5.521, 8.113], [-0.019, 5.549, 9.984], [1.596, 2.763, 10.038], [-3.175, 5.509, 10.058], [-1.604, 2.765, 10.062], [0.004, 0.02, 10.1], [3.185, 3.692, 10.626], [-0.012, 3.705, 10.646], [-1.609, 6.46, 10.69], [-4.739, 6.435, 10.773], [-3.194, 3.674, 10.729], [0.056, 4.069, 12.233], [-1.417, 6.361, 12.278], [-3.515, 3.342, 12.265], [-4.309, 6.66, 12.342], [2.468, 3.401, 12.671], [-0.007, 1.855, 12.777], [-0.132, 5.552, 12.877], [-2.73, 7.079, 14.351], [-2.901, 4.66, 14.332], [-0.53, 6.018, 14.392], [-5.15, 5.688, 14.564], [1.43, 2.52, 14.542], [1.684, 4.963, 14.711], [-0.712, 3.552, 14.743], [-0.991, 1.15, 14.67], [-1.739, 5.347, 16.575], [-1.94, 2.872, 16.622], [2.638, 3.184, 16.624], [-3.921, 6.347, 16.517], [-4.157, 3.955, 16.594], [0.453, 4.285, 16.624], [0.264, 1.821, 16.675], [-1.572, 7.715, 16.49], [-2.728, 7.013, 18.587], [-2.931, 4.612, 18.567], [1.642, 4.962, 18.598], [1.452, 2.53, 18.636], [-5.125, 5.627, 18.615], [-0.542, 5.988, 18.596], [-0.747, 3.576, 18.606], [-0.95, 1.146, 18.618], [2.649, 3.216, 20.592], [-3.936, 6.322, 20.593], [-4.128, 3.913, 20.621], [0.452, 4.252, 20.587], [0.254, 1.836, 20.625], [-1.524, 7.713, 20.649], [-1.74, 5.295, 20.59], [-1.938, 2.877, 20.588]]}, "structure_relaxed_in_r2scan": {"lattice_angstrom": [[4.783, 2.761, 0.0], [-6.377, 5.523, 0.0], [-2.118, 0.017, 37.762]], "species": ["Be", "Be", "Be", "Be", "Pd", "Pd", "Pd", "Pd", "Pd", "Be", "Be", "Pd", "Pd", "Pd", "Ga", "Be", "Ga", "Ga", "Ga", "Ga", "N", "Be", "N", "N", "N", "N", "Ga", "Ga", "Ga", "Ga", "Ga", "N", "N", "N", "N", "N", "Ga", "Ga", "Ga", "Ga", "Ga", "N", "N", "N", "N", "N", "Ga", "Ga", "Ga", "Ga", "Ga", "N", "N", "N", "N", "N", "Ga", "Ga", "Ga", "Ga", "Ga", "N", "N", "N", "N", "N", "Ga", "Ga", "Ga", "Ga", "Ga", "N", "N", "N", "N", "N", "Ga", "Ga", "Ga", "Ga", "Ga", "N", "N", "N", "N", "N", "Ga", "Ga", "Ga", "Ga", "Ga", "N", "N", "N", "N", "N", "Ga", "Ga", "Ga", "Ga", "Ga", "N", "N", "N", "N", "N", "Be", "Be", "Be", "Be", "Pd", "Pd", "N", "Pd", "Ga", "Be", "Pd", "Be", "Pd", "Pd", "Be", "Pd", "Be", "Pd", "Be", "Pd", "Be", "Pd", "Be", "Pd", "Be", "Pd", "Be", "Pd", "Be", "Pd", "Be", "Pd", "Be", "Pd", "Be", "Pd", "Be", "Pd", "Be"], "cartesian_positions_angstrom": [[1.172, 1.131, -15.113], [-3.206, 3.188, -15.123], [3.529, 2.5, -15.135], [-0.847, 4.55, -15.143], [-0.627, 6.985, -15.253], [-1.019, 2.124, -15.187], [1.338, 3.56, -15.204], [-2.99, 5.621, -15.148], [-0.065, 0.394, -13.18], [0.185, 2.812, -13.174], [2.511, 4.248, -13.184], [0.313, 5.244, -13.187], [-1.969, 3.811, -13.116], [2.334, 1.893, -13.123], [-4.193, 4.928, -12.957], [-1.8, 6.314, -12.044], [-1.626, 2.869, -10.739], [1.681, 2.658, -10.747], [0.013, 0.083, -10.688], [0.089, 5.464, -10.695], [-1.733, 6.351, -10.249], [-3.262, 5.467, -10.209], [3.184, 3.745, -10.052], [0.063, 3.625, -10.046], [-4.691, 6.346, -9.993], [-3.218, 3.789, -9.998], [3.175, 3.692, -8.107], [1.592, 0.915, -8.069], [0.01, 3.651, -8.104], [-3.188, 3.67, -8.071], [-1.605, 6.428, -8.148], [-0.021, 5.512, -7.487], [-0.012, -0.025, -7.486], [-1.592, 2.756, -7.442], [-3.174, 5.521, -7.45], [1.6, 2.754, -7.441], [-3.182, 5.521, -5.5], [-1.592, 2.756, -5.499], [-0.01, 5.518, -5.518], [-0.005, -0.013, -5.518], [1.596, 2.759, -5.498], [-4.788, 6.435, -4.876], [-3.194, 3.675, -4.876], [-1.593, 6.44, -4.867], [3.193, 3.676, -4.868], [0.0, 3.682, -4.869], [-4.783, 6.443, -2.917], [-3.188, 3.682, -2.917], [-1.594, 6.443, -2.917], [3.188, 3.682, -2.917], [0.0, 3.682, -2.917], [-3.188, 5.522, -2.277], [-1.594, 2.761, -2.277], [0.0, 5.522, -2.277], [0.0, 0.0, -2.277], [1.594, 2.761, -2.277], [-3.188, 5.522, -0.32], [-1.594, 2.761, -0.32], [0.0, 5.522, -0.32], [0.0, 0.0, -0.32], [1.594, 2.761, -0.32], [-4.783, 6.443, 0.32], [-3.188, 3.682, 0.32], [-1.594, 6.443, 0.32], [3.188, 3.682, 0.32], [0.0, 3.682, 0.32], [-4.783, 6.443, 2.277], [-3.188, 3.682, 2.277], [-1.594, 6.443, 2.277], [3.188, 3.682, 2.277], [0.0, 3.682, 2.277], [-3.188, 5.522, 2.917], [-1.594, 2.761, 2.917], [0.0, 5.522, 2.917], [0.0, 0.0, 2.917], [1.594, 2.761, 2.917], [-3.184, 5.529, 4.869], [-1.587, 2.762, 4.873], [0.003, 5.528, 4.874], [0.004, 0.007, 4.874], [1.604, 2.765, 4.877], [-4.775, 6.444, 5.509], [-3.182, 3.69, 5.496], [-1.593, 6.451, 5.507], [3.197, 3.686, 5.516], [0.007, 3.686, 5.499], [-3.17, 3.696, 7.446], [-1.592, 6.465, 7.463], [-4.77, 6.443, 7.469], [0.008, 3.684, 7.455], [3.204, 3.69, 7.484], [0.012, 5.54, 8.055], [1.599, 2.76, 8.085], [-1.589, 2.78, 8.089], [-6.354, 5.534, 8.123], [-3.172, 5.526, 8.117], [-0.005, 5.556, 9.982], [1.613, 2.773, 10.044], [-3.157, 5.511, 10.079], [-1.592, 2.769, 10.06], [0.013, 0.027, 10.107], [3.199, 3.705, 10.624], [0.0, 3.717, 10.634], [-1.581, 6.465, 10.697], [-4.724, 6.447, 10.759], [-3.187, 3.669, 10.729], [0.056, 4.048, 12.233], [-1.378, 6.403, 12.295], [-3.481, 3.265, 12.264], [-4.358, 6.667, 12.341], [2.444, 3.412, 12.686], [-0.038, 1.858, 12.799], [-0.124, 5.528, 12.888], [-2.744, 7.054, 14.356], [-2.913, 4.645, 14.342], [-0.566, 6.032, 14.36], [-5.165, 5.666, 14.55], [1.416, 2.5, 14.529], [1.635, 4.954, 14.72], [-0.74, 3.538, 14.764], [-1.032, 1.145, 14.662], [-1.757, 5.344, 16.596], [-1.962, 2.854, 16.612], [2.616, 3.172, 16.608], [-3.944, 6.327, 16.515], [-4.178, 3.942, 16.614], [0.425, 4.269, 16.633], [0.249, 1.803, 16.674], [-1.588, 7.71, 16.467], [-2.756, 7.018, 18.584], [-2.952, 4.6, 18.575], [1.627, 4.943, 18.593], [1.429, 2.524, 18.64], [-5.144, 5.618, 18.61], [-0.564, 5.98, 18.6], [-0.767, 3.565, 18.603], [-0.969, 1.14, 18.619], [2.627, 3.214, 20.592], [-3.949, 6.312, 20.573], [-4.145, 3.894, 20.623], [0.436, 4.244, 20.586], [0.24, 1.821, 20.625], [-1.541, 7.704, 20.62], [-1.759, 5.279, 20.574], [-1.955, 2.863, 20.581]]}}], "notes_on_the_results": {"notes": ["in cells 1 and 2 one or more of the contact's atoms have at least four N neighbours, as in their nitride, which the mixed layer's thickness can miss; the barrier is that of this reacted interface", "in 2 of its 3 cells the two crystals have mixed, so the interface isn't abrupt: the barrier there is that of the mixed layer found, and not of the contact's own crystal and face, and the interface energy includes the heat of that reaction, as far as this thin cell and short search let it go", "the search could add or remove atoms at the chemical potentials given, as if from a reservoir, and the interface energy includes what that gained; had the two crystals been their only source, with pure elements left over, the same cells would give 1.29 J/m², or less if those elements reacted in turn"]}, "run_times": ["structure search with the learned potential PET-MAD, 5 runs (110 to 195 atoms): 343 to 921 s each on 16 vCPUs (AMD EPYC, Intel Xeon).", "r²SCAN relaxation in our DFT code, 3 runs (145 to 195 atoms): 130 to 691 s each on 16 vCPUs (AMD EPYC, Intel Xeon).", "r²SCAN single point in our DFT code (177 atoms): 847 s on 16 vCPUs (AMD EPYC).", "r²SCAN single point in our DFT code, 2 runs (145 to 195 atoms): 179 to 241 s each on 16 vCPUs (AMD EPYC, Intel Xeon)."]}